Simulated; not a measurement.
{"material": "amorphous Si₆₉Ca₃₁ oxide", "nominal_atomic_percent": {"Ca": 11.52, "O": 62.83, "Si": 25.65}, "how_its_cells_were_made": "The learned potential PET-MAD-S 1.6 cooled 6 melts of about 101 atoms (starting temperature 3900 to 4500 K) at 86 to 98 K/ps, with its pressure corrected to DFT's, to 45% of their starting temperature, and then to 300 K in a few ps. VASP, in r²SCAN+rVV10 without spin, then relaxed each glass's atoms and volume at 0 K. Springs kept the hot anions from pairing. So fast a quench leaves more disorder than a real glass has, and the composition may really crystallise or unmix.", "cells": 6, "density": {"method": "The volume that VASP's r²SCAN+rVV10 gave after the learned potential's quench.", "known_error": "It was 4% from the measured density (root mean square) in 45 oxide glasses and dense films.", "g_per_cm3": 2.52}, "thermal_conductivity": {"method": "Calculated by the harmonic theory of Allen and Feldman, in r²SCAN+rVV10 without spin, by our plane-wave PAW DFT code. That relaxed each cell's atoms again at its volume, to 0.003 eV/Å, and found its force constants by perturbation theory, at 500 eV and Γ. They were interpolated to 4×4×4 wavevectors, with the long-ranged forces of the Born charges. A mode's diffusivity sums its couplings to the others by the heat flux, and we gave that sum's delta function a Gaussian's standard deviation of 1.3 to 1.4 meV, which is four spacings of the lower half of the modes. The modes have Bose–Einstein statistics, and the structure is frozen at every temperature. Anharmonicity, the long free paths of sound waves, any electrons' heat and a film's interfaces are left out.", "known_error": "It usually reads low, and it failed its check on films. For about 55 bulk oxide glasses at room temperature, it gave a median 0.8 of the measured value, and 0.65 to 1.1 for eight in ten. About a quarter of those were measured as diffusivities, which we multiplied by our own heat capacities. For 19 oxide and nitride films the median was 0.8 too, but that range was 0.5 to 1.6, and it predicted the changes between one laboratory's films no better than assuming none. In–Zn and In–Ga–Zn oxides read 0.45 to 0.75, and no oxide of Hf or Zr could be checked. Other temperatures are nearly unchecked, and the cold values can be much lower still, as Si₃N₄'s was at 100 K.", "numerical_tests": "In tests on three to fourteen oxide cells each, other k-points, a higher cutoff or HSE06 moved the value at 300 K by under 2%. Twice the atoms moved Al₂O₃'s by 2%, and SiO₂'s by −1 ± 8%. VASP's force constants, with our own sum, agreed within 3% in two cells.", "cautions": ["Some of these results are doubtful; see the notes after them."], "at_300_k_w_per_m_k": 0.814, "its_standard_error_over_the_cells": 0.008, "by_cell_at_300_k_w_per_m_k": {"1": 0.797, "2": 0.812, "3": 0.812, "4": 0.818, "5": 0.797, "6": 0.849}, "thermal_diffusivity_at_300_k_mm2_per_s": 0.44, "by_temperature_w_per_m_k": {"100 K": 0.432, "150 K": 0.585, "200 K": 0.688, "250 K": 0.761, "300 K": 0.814, "400 K": 0.887, "500 K": 0.932, "600 K": 0.962}, "notes_on_the_results": {"cautions": ["In cell 6, some interpolated modes away from Γ are imaginary, and are left out."]}}, "minimum_thermal_conductivity": {"method": "Cahill and Pohl's formula, for comparison, with the speeds of sound from Voigt's averages of VASP's r²SCAN+rVV10 elastic constants. For those a learned potential proposed how the ions follow a strain.", "known_error": "For about 75 oxides and nitrides, the value at 300 K was a median 1.0 times the measured one, and 0.7 to 1.6 for eight in ten. Such cells' Young's moduli average about a fifth under the measured ones, so the speeds are probably a tenth low.", "longitudinal_and_transverse_speeds_km_per_s": [5.68, 3.26], "at_300_k_w_per_m_k": 1.0, "at_high_temperature_w_per_m_k": 1.1}, "thermodynamics": {"method": "Our harmonic sums over the same r²SCAN+rVV10 modes of our DFT code, at constant volume.", "known_error": "They weren't checked against measurements. They leave out anharmonicity, expansion, the glass transition and the configurational entropy.", "heat_capacity_j_per_g_k": {"100 K": 0.287, "150 K": 0.438, "200 K": 0.558, "250 K": 0.655, "300 K": 0.734, "400 K": 0.85, "500 K": 0.928, "600 K": 0.98}, "vibrational_entropy_at_300_k_j_per_k_and_mole_of_atoms": 16.2, "zero_point_energy_mev_per_atom": 93.0}, "vibrations": {"method": "Our sums over the same harmonic r²SCAN+rVV10 modes and Allen–Feldman diffusivities of our DFT code, with the cells pooled. A participation ratio is 1 where all atoms share a mode's energy equally.", "known_error": "They weren't checked against measurements. In four cells of various glasses, VASP's wavenumbers agreed within about 5 cm⁻¹ (root mean square). So small a cell describes the lowest band poorly, and overstates a localised mode's participation ratio.", "columns": ["per cent of the modes", "their mean diffusivity in mm²/s", "per cent of the conductivity at 300 K", "their mean participation ratio at Γ", "per cent of the infrared intensity at Γ, by the Born charges of every cell"], "by_wavenumber_per_cm": {"0 to 100": [7.1, 0.815, 20.1, 0.4, 0.5], "100 to 200": [14.6, 0.606, 30.0, 0.41, 2.0], "200 to 300": [14.0, 0.455, 20.1, 0.42, 4.3], "300 to 400": [13.0, 0.338, 12.4, 0.44, 6.1], "400 to 500": [12.6, 0.3, 9.2, 0.43, 11.8], "500 to 600": [6.0, 0.213, 2.7, 0.34, 4.3], "600 to 700": [4.3, 0.231, 1.7, 0.31, 3.0], "700 to 800": [5.3, 0.213, 1.5, 0.25, 4.2], "800 to 900": [2.8, 0.085, 0.3, 0.14, 3.9], "900 to 1000": [5.8, 0.105, 0.5, 0.13, 22.9], "1000 to 1100": [8.7, 0.205, 1.0, 0.22, 25.1], "1100 to 1200": [5.0, 0.233, 0.5, 0.14, 10.3], "1200 to 1300": [0.8, 0.137, 0.0, 0.04, 1.6]}}, "dielectric_response": {"method": "Perturbation theory in r²SCAN+rVV10 by our DFT code, on a shifted 2×2×2 mesh, with the ions' part from the harmonic modes at Γ. One soft mode can dominate that part in a cell, so these are medians over every cell.", "known_error": "These weren't themselves checked against measurements. In 356 oxide cells both constants were a median 2% above those of a method in VASP, whose static constant erred by about 25% against measured oxides. That one was 1.6 to 1.8 times too high for five of nine films with much La or Zr, and only 0.4 to 0.6 of the four highest measured constants, those of Nb₂O₅, SrTa₂O₆, LaLuO₃ and a bismuth borate.", "electronic_dielectric_constant": 2.42, "static_dielectric_constant": 6.22, "mean_born_charges_e": {"Ca": 2.31, "O": -1.71, "Si": 3.14}}, "run_times": ["r²SCAN+rVV10 relaxation, perturbation theory with a field and Allen–Feldman sums in our DFT code, 6 runs (100 to 102 atoms): 433 to 524 s each on 16 vCPUs (AMD EPYC)."]}